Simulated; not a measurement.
{"formula": "CsSbPo2", "space_group": "P2_1/c", "property": "point defect", "of": {"defect": "Tm on Sb's site"}, "method": {"name": "HSE06 supercell at one k-point, with the atoms held where r²SCAN+rVV10 left them after a search in PBEsol, and corrected for its size, with the 4f electrons of Tm held in the core, as many as Tm³⁺ has", "program": "VASP 6.6.1, with our DFT code for the band gap and the permittivities, and pydefect 0.10.1 for the correction", "known_error": "This sort of defect wasn't checked systematically, but donors' levels deeper than 0.1 eV were 0.3 eV from measured ones on average, and anion vacancies' 0.5 eV; any level at which the 4f shell of Tm gains or loses an electron is missing, and so is any charge that needs one."}, "notes": ["Charges from +2 to −2 were calculated, in a supercell of 48 atoms whose images lie 11.1 Å apart. There, at one mean-value k-point, away from Γ, VASP relaxed 18 defect structures with PBEsol, and then, with r²SCAN+rVV10, the best at each charge that the defect held. A relaxation stops, often at its first step in the second functional, once it is predicted to gain under 4 meV more in the first or 8 meV in the second, and that gain is counted. One that runs out of steps may have up to 50 meV left. The size correction (after Kumagai and Oba) uses a static permittivity of 10 to 34 by axis.", "An electron that might trap itself beside it wasn't sought. This Tm has no valence electron left to give once the defect's charge is 0, so at +2 the further holes are on the host's atoms. Only the nearest neighbours are listed, so longer bonds may be left out.", "The remaining notes are on the crystal's structure and ground state.", "Rough estimates, from structures that learned potentials relaxed, put some other structures of this formula higher, and DFT didn't calculate them.", "Nearly all the compounds of Po from which the hull is built are copies of like elements' compounds, so a missing competing phase is likelier than usual.", "The ground state's band edges weren't searched for again with spin–orbit coupling, so its gap with that may be too wide. The ground state's two gaps alone don't show whether spin–orbit coupling has inverted the bands.", "Without spin–orbit coupling, the gap in r²SCAN+rVV10 of a compound of Pb, Bi or Po can be far wider than the real one, as it is in PbTe and Bi₂Te₃.", "With spin–orbit coupling a gap in r²SCAN+rVV10 is usually too narrow, unless the bands are inverted, so it needn't be nearer the real one than the gap without."], "caution": "Some of these results are doubtful; see the notes after them.", "values": {"host_band_gap_eV": 0.75, "stable_charges": [2, 0], "further_charges_may_be_stable": true, "transition_levels": [{"charges": "+2/0", "above_valence_band_eV": 0.12, "below_conduction_band_eV": 0.63}]}, "structure": {"cell": {"a": 7.769, "b": 11.117, "c": 8.245, "beta": 103.47}, "sites": [["Cs", "4e", 0.1905, 0.0479, 0.2784], ["Sb", "4e", 0.4099, 0.6716, 0.3715], ["Po", "4e", 0.1449, 0.7564, 0.5354], ["Po", "4e", 0.3229, 0.0782, 0.7883]], "relaxed_in": "r²SCAN+rVV10", "starting_structure": "a guess, made by putting other elements into another crystal's structure, with its cell estimated from like compounds, by learned potentials and a fit to DFT's volumes"}, "ground_state": {"method": "r²SCAN+rVV10", "program": "our DFT code", "energy_above_hull_meV_per_atom": 20, "magnetic_order": "none"}, "notes_on_the_results": {"notes": ["VASP then ran HSE06 on four of the defect's structures and on the perfect cell, with the atoms held. Those are the states that were stable in r²SCAN or might become so, and the hybrid hasn't tested any other charge. The valence-band top is the perfect cell's highest level, moved by r²SCAN's step from its k-point to the true top, and the gap of 0.7 eV is HSE06's by our DFT code. These values leave out spin–orbit coupling, which narrows the ground state's gap by 0.19 eV.", "As the Fermi level rises through the gap, the defect's charge goes from +2 to 0. (+2/0) lies 0.12 eV above the valence-band top and 0.63 eV below the conduction-band bottom. It takes more than one electron at once, and there the charge +1 lies at most 0.12 eV higher (which is what a free hole adds to the charge of 0), so the size of any negative U isn't known. No negative state was found to be stable in the gap (though the crossing (0/−1) lies only 0.09 eV inside the conduction band).", "Counting from the valence-band top, the study from r²SCAN+rVV10's energies, in the same gap, has no level in the gap.", "At a charge of 0, it has 5 Po at 2.99 to 3.16 Å, where Sb had 4 Po at 2.87 to 3.25 Å, and lies 0.3 Å off the site, and 2 Po atoms have moved 0.8 Å off their sites. At a charge of +2, it has 5 Po at 2.99 to 3.11 Å, where Sb had 4 Po at 2.87 to 3.25 Å, and lies 0.7 Å off the site, and 3 Po atoms have moved 0.8 to 1.0 Å off their sites, and two Po have formed a bond of 3.34 Å.", "The 4f electrons of Tm are held in the core, so any band edge, level or trapping that they would bring is left out. That near the valence-band top, and at so high a charge, (+2/0) may not lie in the gap at all, given the error of the correction for the cell's size."]}, "run_times": {"this_property": ["Our DFT code, r²SCAN single point (16 atoms, 12 k-points): 47 s on 4 vCPUs (Intel Xeon).", "Our DFT code, r²SCAN single point (16 atoms, 60 k-points): 35 s on 16 vCPUs (Intel Xeon).", "Our DFT code, r²SCAN single point with band energies, 3 runs (16 atoms, 45 k-points): from 19 s (bands at 4 k-points) to 62 s (bands at 100 k-points) on 16 vCPUs (Intel Xeon), summing to 2.1 min.", "Our DFT code, HSE06 single point with band energies (16 atoms, 20 k-points, bands at 5 k-points): 4.0 min on 32 vCPUs (AMD EPYC).", "Our DFT code, r²SCAN DFPT Γ-point phonons, permittivity and Born charges with their ground state (16 atoms, 60 k-points): 2.4 h on 16 vCPUs (Intel Xeon).", "pydefect, finite-size charge corrections, 20 runs: 2 to 4 s each on 4 vCPUs (AMD EPYC), summing to 51 s.", "Its runs, timed or not, include those on the perfect crystal, and the semilocal search for the defect's structures."]}}